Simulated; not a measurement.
{"formula": "In2Se3", "space_group": "P-3m1", "property": "lattice thermal conductivity", "of": {"temperature_K": 300}, "method": {"name": "harmonic phonons by finite displacements in r²SCAN+rVV10", "program": "Our DFT code for the forces and phonopy 4.13 for the interpolation, with our own scripts for the force constants and sums", "known_error": "In our tests of r²SCAN, 11 of 136 crystals with a measured structure had an imaginary mode, and in 7 crystals whose lowest mode was at 20i to 73i cm⁻¹, VASP's lay within 9 cm⁻¹ of it."}, "notes": ["The remaining notes are on the crystal's structure and ground state.", "A real form can lie above another if it is made at high pressure or temperature. DFT can also misrank two forms, as r²SCAN puts rutile above anatase, and hcp Co above bcc."], "caution": "Some of these results are doubtful; see the notes after them.", "structure": {"cell": {"a": 3.955, "c": 9.548}, "sites": [["In", "2d", "1/3", "2/3", 0.1947], ["Se", "1a", 0, 0, 0], ["Se", "2d", "1/3", "2/3", 0.6661]], "relaxed_in": "r²SCAN+rVV10", "starting_structure": "a calculated one from the Materials Project"}, "values": {"conductivity_W_per_m_K": null}, "ground_state": {"method": "r²SCAN+rVV10", "program": "our DFT code", "energy_above_hull_meV_per_atom": 20, "magnetic_order": "none"}, "notes_on_the_results": {"notes": ["No conductivity was calculated, since the Boltzmann equation needs every phonon to be real.", "There are imaginary modes at 4 of the 4 wavevectors that were calculated. The lowest calculated mode is 75i cm⁻¹ at A. It has 88% of its kinetic energy on Se and 12% on In, and moves the atoms mostly perpendicular to c. Se moves furthest. So the crystal would distort at 0 K, unless zero-point motion prevents it. Heat can make such a structure stable, which harmonic phonons can't show.", "The remaining notes are on the crystal's structure and ground state.", "The crystal lies 20 meV per atom above another structure of this formula, one built by analogy with a form of In₂S₃, in space group I4_1/amd.", "In r²SCAN+rVV10, a gap as narrow as this crystal's is often half the real one, or less."]}, "run_times": {"this_property": ["Our DFT code, r²SCAN+rVV10 single point (5 atoms, 1,152 k-points): 24 s on 4 vCPUs (AMD EPYC).", "Our DFT code, r²SCAN+rVV10 single point, 21 runs: from 46 s (5 atoms, 1,152 k-points) to 2.3 min (10 atoms, 576 k-points) on 16 vCPUs, summing to 32 min.", "phonopy, phonon spectrum and thermal properties from given force constants (5 atoms): 2 s on 4 vCPUs (Intel Xeon).", "phonopy, phonon density of states from given force constants (5 atoms): 2 s on 4 vCPUs (Intel Xeon).", "Together these used 8.5 vCPU-hours."]}}